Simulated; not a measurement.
{"formula": "K3Sc2CrSe6", "space_group": "C2/m", "property": "effective masses", "method": {"name": "r²SCAN+rVV10 without spin–orbit coupling or phonons, as the bare bands' conductivity masses, averaged over each edge's carriers at 300 K", "program": "The DFT code and BoltzTraP2 26.3.1"}, "notes": ["A carrier's mass is the harmonic mean over directions.", "The distance to the next band is the least at one k-point, among the states within 0.1 eV of the edge.", "A density-of-states mass is that of one band with both spins which would hold as many carriers.", "The moments are held in their order, which a real crystal may have lost at 300 K. Another order, even of nearly the same energy, can halve or double a heavy mass.", "Coordinates of k are in the reciprocal axes of the conventional cell.", "The remaining notes are on the crystal's structure and ground state.", "Without a U, the gap in r²SCAN+rVV10 of a compound with moments on an open d shell can be several times too narrow.", "r²SCAN+rVV10 can choose the wrong magnetic order, or give one to a crystal that really has none."], "caution": "Some of these results are doubtful; see the notes after them.", "values": {"electron_mass_mₑ": 3.5, "electron_masses_by_direction_mₑ": {"along b": 2.5, "at 8° from a": 2.6, "at 8° from the normal to the ab plane": 12}, "electron_density_of_states_mass_mₑ": 4.7, "effective_density_of_conduction_states_at_300_K_per_cm3": 2.5e+20, "conduction_bottom_at": "near k = (0.46, 0, −0.47)", "distance_to_the_next_conduction_band_of_its_spin_eV": 0.0, "distance_to_the_conduction_bottom_of_the_other_spin_eV": 0.23, "hole_mass_mₑ": 0.74, "hole_masses_by_direction_mₑ": {"along a": 0.52, "along b": 0.54, "normal to the ab plane": 4.0}, "hole_density_of_states_mass_mₑ": 1.0, "effective_density_of_valence_states_at_300_K_per_cm3": 2.5e+19, "valence_top_at": "Γ", "distance_to_the_next_valence_band_of_its_spin_eV": 0.0, "distance_to_the_valence_top_of_the_other_spin_eV": 0.04}, "structure": {"cell": {"a": 6.781, "b": 11.748, "c": 7.822, "beta": 106.84}, "sites": [["K", "2a", 0, 0, 0], ["K", "4g", 0, 0.3294, 0], ["Sc", "4h", 0, 0.1662, 0.5], ["Cr", "2d", 0, 0.5, 0.5], ["Se", "4i", 0.2444, 0, 0.6939], ["Se", "8j", 0.2244, 0.3398, 0.6924]], "relaxed_in": "r²SCAN+rVV10", "starting_structure": "a calculated one from the Alexandria database"}, "ground_state": {"method": "r²SCAN+rVV10", "program": "dft", "energy_above_hull_meV_per_atom": 19, "magnetic_order": "ferromagnetic", "kind_of_order_is_decided_in_this_method": false}, "notes_on_the_results": {"notes": ["The remaining notes are on the crystal's structure and ground state.", "The magnetic order is undecided, since the lowest states are too close to rank with confidence."], "on_the_method": {"known_error": "We have no test on magnets or on bands as narrow as its electrons', whose masses depend strongly on the functional, and whose real carriers often hop as small polarons."}}, "run_times": {"this_property": ["r²SCAN+rVV10 single point with band energies, 7 runs (12 atoms, 160 k-points, spin-polarised): from 20 s (bands at 1 k-point) to 98 s (bands at 320 k-points) on 16 vCPUs, summing to 5.5 min.", "BoltzTraP2, band interpolation and Boltzmann transport (12 atoms, 9 bands, 652 irreducible k-points): 34 s on 4 vCPUs (Intel Xeon).", "Together these used 91 vCPU-minutes."]}}